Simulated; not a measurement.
{"formula": "TlCuUS3", "space_group": "Cmcm", "property": "magnetic ground state among collinear orders", "method": {"name": "r²SCAN", "program": "dft", "known_error": "On compounds of Ce, Yb and the actinides in our tests, it told rightly whether a magnet has a net moment or is an antiferromagnet in 29 of 41, and gave moments to 30 of 43 that have no magnetic order. Its competing phases and elements may have used any of our builds. Put on one zero, their energies agreed within 0.13 meV per atom in nine of ten, but about one magnetic run in fifty ended in another state."}, "notes": ["The moments are spins alone, and a site's is that within a sphere whose radius is about 0.4 of its atom's shortest bond.", "A label such as S1 counts that element's sites, in the structure's order.", "The values with spin–orbit coupling rest on a further run, with no atom moved and the spins started along c. All the others leave it out. A small change in an actinide's spin doesn't show that the coupling matters little.", "A partly filled 5f shell has several states in r²SCAN, and a calculation can end in one that is up to 0.1 eV per atom above the lowest, with another gap and another ranking of the magnetic orders.", "The moments on uranium are the spins alone, without the orbital moment, which opposes the spin and is usually as large or larger. The real moments on uranium, and their order, may be quite different, or they may vanish.", "r²SCAN puts the filled 5f levels of uranium too high and the empty ones too low, so the real gap may be much wider than r²SCAN's.", "With spin–orbit coupling a gap in r²SCAN is usually too narrow, so it needn't be nearer the real one than the gap without."], "caution": "Some of these results are doubtful; see the notes after them.", "structure": {"cell": {"a": 3.964, "b": 14.081, "c": 10.39}, "sites": [["Tl", "4c", 0, 0.2546, 0.25], ["Cu", "4c", 0, 0.5361, 0.25], ["U", "4a", 0, 0, 0], ["S", "4c", 0, 0.9421, 0.25], ["S", "8f", 0, 0.3758, 0.5644]], "relaxed_in": "r²SCAN", "starting_structure": "a calculated one from the Alexandria database"}, "values": {"magnetic_order": "ferromagnetic", "kind_of_order_is_decided_in_this_method": false, "net_moment_μB_per_formula_unit": 2.0, "magnetisation_T": 0.16, "site_moments_μB": {"Cu": -0.04, "U": 1.94, "S1": -0.04, "S2": -0.04}, "with_spin_orbit": {"sizes_of_spin_moments_μB": {"U": 1.81}, "net_spin_moment_μB_per_formula_unit": 1.89}, "without_it_on_the_same_k_points": {"sizes_of_spin_moments_μB": {"U": 1.94}, "net_spin_moment_μB_per_formula_unit": 2.0}, "list_of_orders": [{"order": "parallel spins", "energy_meV_per_magnetic_atom": 0}, {"order": "spins opposed in none of the U–U pairs at 3.96 Å, none at 5.19 Å and all at 7.31 Å", "energy_meV_per_magnetic_atom": 0.1}, {"order": "spins opposed in none of the U–U pairs at 3.96 Å, half at 5.19 Å and all at 7.31 Å", "energy_meV_per_magnetic_atom": 1.5}, {"order": "spins opposed in all of the U–U pairs at 3.96 Å, none at 5.19 Å and half at 7.31 Å", "energy_meV_per_magnetic_atom": 3.1}, {"order": "spins opposed in none of the U–U pairs at 3.96 Å, all at 5.19 Å and none at 7.31 Å", "energy_meV_per_magnetic_atom": 9.3}]}, "ground_state": {"method": "r²SCAN", "program": "dft", "energy_above_hull_meV_per_atom": 0}, "notes_on_the_results": {"notes": ["By their coarse meshes of k-points, the list's energies can be several meV off.", "The magnetic order is undecided, since the lowest states are too close to rank with confidence. One of them has opposed spins and no net moment, and the values are for another. The pairs that S bridges at over 140° are U–S–U at 5.19 Å (145°).", "This is the lowest state found from ten collinear starts. The list's distances and energies, per U, are from rougher runs with fewer k-points, on the structure relaxed from parallel spins. With the full k-points, and relaxed only where that promised a gain, the best other state lies 0.1 meV per U higher. In the rougher runs, an opposed order at +1.5 meV per U has a gap in r²SCAN that is 0.38 eV narrower than parallel spins'. The list leaves out further states, from +8.3 up. In the list, the state at +1.5 is a metal."]}}